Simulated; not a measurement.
{"molecule": "SiCpF2", "what": "The cross section and rate for the ionisation of (cyclopentadienyl)difluorosilicon by electrons, with its polarisability, in the gas", "formula": "C5H5F2Si", "ligands": {"Cp": "cyclopentadienyl"}, "about": "Each species is calculated as one molecule in vacuum, in its lowest form found. Molecules are chosen to fill series, and some have never been made.", "series": ["The ions of MCpF2, in the gas", "The ions of SiF2X, in the gas", "The ions of SiCpX2, in the gas", "The ions of SiCpFₙ, in the gas"], "method": {"structure": "The lowest form found of the neutral, a doublet, from starts that the learned potential OrbMol-v2 proposed. It was relaxed in ωB97X-D3(BJ), in PySCF.", "cross_section": "The binary-encounter-Bethe (BEB) model of Kim and Rudd (Phys. Rev. A 50, 3954), a formula with no fitted constant, on the binding and kinetic energies of Hartree–Fock orbitals from PySCF 2.15.1. Those are in def2-TZVP. The level with the largest share (89%) of the orbital that ωB97X-D3(BJ)'s ion lacks is moved to ωB97M-V's vertical ionisation energy, as is any that lies above that, and the others keep Hartree–Fock's energies, which are often too deep. The rates depend strongly on those levels, so they're rougher than the peak. It's the total over all the ions that a collision gives, but leaves out excitation followed by autoionisation. Orbitals of like energies are listed together. Atoms beyond Ne have that basis uncontracted, and SBKJC core potentials, after Huo and Kim (Chem. Phys. Lett. 319, 576). Ionisation from those cores is left out.", "on_G₀W₀'s_levels": "The same sum, on ωB97X-D3(BJ)'s orbitals in that basis, with their binding energies from PySCF's G₀W₀ (density-fitted, by analytic continuation), and with no level moved. Each estimates a band of the photoelectron spectrum, without spin–orbit coupling, though beyond about 20 eV a real band often breaks up into satellites. Levels that DFT puts deeper than 40 eV only keep DFT's energies, and are marked so. A level's make-up is Löwdin's, in the free atoms' orbitals. Each spin has levels of its own, which only roughly stand for the ion's multiplets.", "dipole_and_polarisability": "ωB97M-V without its VV10 term, in PySCF, with all electrons in x2c-TZVPPall and diffuse functions. The polarisability is the electronic part alone, from the dipole in small static fields."}, "checks_against_measurements": ["On 13 measured peak cross sections of main-group molecules (etchants, CO2 and halides of Si, Ga, Ge and Sn), BEB on Hartree–Fock's levels is off by a mean of 1.54 Å² (20.6%), and it misses the limits that were set beforehand (20% in values, 50% in their differences, and 85% of those with the right sign). Its mean signed error is -9.8%, and its largest is 3.71 Å². Its differences between related molecules are 38% off, and 10 of the 11 that are clearly not zero have the right sign. On those 13, BEB on G₀W₀'s levels is off by 22.7%, and misses the limits too. On 7 more (alcohols, oxides of nitrogen and C2H2), which are too few to judge, the two are off by 12.5% and 20.6%, or 16.1% and 19.5% with a rough value for SiMe4.", "The rates, and the cross sections away from the peak, aren't checked.", "On 240 measured photoelectron bands up to 20 eV, of 50 small closed-shell molecules with no metal (matched in order), G₀W₀ is off by a mean of 0.24 eV (1.6%) and at most 1.0 eV, which passes the limit of 3% that was set beforehand. On 58 measured first bands of closed shells, many with heavy atoms, G₀W₀ is off by a mean of 0.15 eV (1.3%) and at most 0.5 eV, which passes the limit of 3% that was set beforehand. Radicals' aren't checked.", "On 16 measured polarisabilities (of hydrides, halides, three metallocenes and OsO4), ωB97M-V is off by a mean of 0.31 Å³ (3.6%), which passes the limit of 6% that was set beforehand, as do its trends. It had no case like this one, so this counts as unchecked."], "vertical_ionisation_energy_eV": {"ωB97M-V": 8.66, "PBE0-D3(BJ)": 8.85, "r²SCAN-D4": 8.82, "B2GP-PLYP-D3(BJ)": 8.81, "CCSD(T)": 8.82}, "Hartree–Fock_orbitals_[binding_eV,kinetic_eV,electrons]": [[8.9, 29.0, 2], [9.9, 27.5, 1, "moved to the ionisation energy"], [11.0, 30.0, 1], [11.4, 28.6, 1], [14.2, 36.3, 4], [14.7, 37.4, 2], [15.6, 35.2, 2], [16.0, 30.6, 1], [16.5, 34.1, 1], [17.5, 84.9, 3], [18.1, 79.1, 2], [18.7, 71.0, 3], [19.4, 31.7, 2], [19.4, 77.7, 2], [20.3, 37.1, 2], [20.5, 49.5, 1], [20.7, 43.6, 1], [21.6, 56.2, 2], [26.5, 38.7, 2], [26.7, 42.6, 2], [31.9, 37.9, 2], [43.3, 102.6, 4], [306.0, 435.9, 10], [715.5, 1013.4, 4]], "BEB_cross_section_Å²": {"10 eV": 0.344, "12 eV": 1.01, "15 eV": 2.15, "20 eV": 4.65, "30 eV": 9.23, "50 eV": 13.4, "70 eV": 14.6, "100 eV": 14.5, "200 eV": 11.9, "500 eV": 7.2, "1000 eV": 4.42}, "its_peak": {"eV": 82, "Å²": 14.7}, "BEB_rate_coefficient_for_Maxwellian_electrons_m³_per_s": {"kT = 2 eV": {"value": 4.9e-16, "with_the_methods'_highest_and_lowest_ionisation_energies": [4.7e-16, 4.9e-16]}, "kT = 3 eV": {"value": 3.3e-15, "with_the_methods'_highest_and_lowest_ionisation_energies": [3.2e-15, 3.3e-15]}, "kT = 5 eV": {"value": 1.9e-14, "with_the_methods'_highest_and_lowest_ionisation_energies": [1.9e-14, 1.9e-14]}, "kT = 10 eV": {"value": 9.5e-14, "with_the_methods'_highest_and_lowest_ionisation_energies": [9.4e-14, 9.5e-14]}}, "on_G₀W₀'s_levels": {"G₀W₀_levels_[binding_eV,kinetic_eV,electrons,make-up]": [[9.0, 31.3, 2, "97% C 2p"], [9.2, 30.5, 1, "40% Si 3p, 23% Si 3s"], [10.6, 33.2, 1, "81% C 2p"], [11.0, 32.7, 1, "75% C 2p"], [13.1, 38.4, 3, "73% C 2p"], [13.4, 38.5, 3, "77% C 2p"], [14.3, 37.4, 2, "69% C 2p, 26% H 1s"], [14.8, 45.6, 1, "55% C 2p, 32% F 2p"], [15.1, 51.6, 1, "46% C 2p, 42% F 2p"], [15.4, 84.7, 3, "95% F 2p"], [15.8, 83.4, 1, "97% F 2p"], [16.3, 72.3, 2, "82% F 2p"], [16.5, 59.4, 2, "65% F 2p, 20% C 2p"], [17.3, 80.3, 2, "90% F 2p"], [17.7, 28.6, 1, "56% C 2p, 27% H 1s"], [17.7, 31.7, 1, "52% C 2p, 26% H 1s"], [18.3, 36.4, 2, "50% C 2p, 23% C 2s"], [18.5, 50.6, 2, "35% F 2p, 29% C 2p"], [19.1, 45.3, 1, "32% C 2p, 24% F 2p"], [19.3, 48.5, 1, "33% F 2p, 26% C 2p"], [22.9, 41.3, 4, "54% C 2s, 29% C 2p"], [27.0, 38.4, 2, "66% C 2s, 22% C 2p"], [37.2, 102.9, 4, "86% F 2s"], [280.0, 435.4, 10, "99% C 1s", "DFT's"], [673.8, 1012.8, 4, "100% F 1s", "DFT's"]], "BEB_cross_section_Å²": {"10 eV": 0.239, "12 eV": 0.893, "15 eV": 2.24, "20 eV": 5.41, "30 eV": 10.6, "50 eV": 15.2, "70 eV": 16.4, "100 eV": 16.2, "200 eV": 13.2, "500 eV": 7.98, "1000 eV": 4.89}, "its_peak": {"eV": 80, "Å²": 16.5}, "BEB_rate_coefficient_for_Maxwellian_electrons_m³_per_s": {"kT = 2 eV": 4.5e-16, "kT = 3 eV": 3.3e-15, "kT = 5 eV": 2.1e-14, "kT = 10 eV": 1.1e-13}, "agreement": "Its first level, at 9.01 eV, is 4% above ωB97M-V's vertical ionisation energy. Its peak is 12% above that on Hartree–Fock's levels, and its rate at kT = 3 eV is 2% above theirs."}, "in_ωB97M-V": {"dipole_moment_D": 1.9, "mean_polarisability_Å³": 12.3}, "atoms_in_ωB97X-D3(BJ)_Å": "Si 0.000 0.000 0.000; C 3.434 -0.056 -0.555; C 2.450 0.863 -0.737; C 1.597 0.893 0.490; C 2.287 -0.033 1.437; C 3.333 -0.611 0.791; H 4.186 -0.342 -1.293; H 2.257 1.455 -1.633; H 1.292 1.881 0.874; H 1.950 -0.230 2.456; H 3.999 -1.371 1.204; F -0.789 0.927 -1.046; F -0.946 -0.085 1.293", "run_times": ["ωB97X-D3(BJ) relaxations of a neutral species, with its vibrations, and its single points in four functionals and with spin–orbit coupling, and its ions at that structure, its Hartree–Fock orbitals and its dipole in small fields, in PySCF (13 atoms): 771 s on 8 vCPUs (AMD EPYC).", "ωB97X-D3(BJ) single points of a neutral and its cation, with the neutral's Hartree–Fock orbitals and G0W0 levels, in PySCF (13 atoms): 97 s on 8 vCPUs (AMD EPYC)."]}